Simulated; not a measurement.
{"material": "Two layers of CdI₂-type ZnBr₂, parallel", "series": ["One layer on CdI₂-type ZnBr₂, parallel, on a common lattice: the upper layer changes", "CdI₂-type ZnBr₂ on one layer, parallel, on a common lattice: the lower layer changes", "Bilayers of one compound, octahedral (T), with a centre of inversion: the compound changes"], "method": "Plane-wave PAW DFT in VASP, with static nuclei and a dipole correction, for a free-standing stack. It's relaxed in r²SCAN+rVV10 at 480 eV and 12×12 k-points, and again in each of rev-vdW-DF2, optB86b-vdW and LDA, on that method's own lattice. The lattice is the lone layer's. HSE06-D3(BJ) gives single points on the r²SCAN+rVV10 structures, at 350 eV and 9×9 k-points. Levels are generalised Kohn–Sham ones, on the mesh and the lines of symmetry, or for HSE06 on its mesh and at the main method's edges and valleys. Spin–orbit coupling is left out unless it's named, and starts with spin were tried in r²SCAN+rVV10. Each layer's type of structure is assumed, and it may never have been made in that form. The whole upper layer is shifted along the cell's long diagonal, and at each shift only its mean place in the plane is held. Each stacking keeps its symmetry, which in the hollows is threefold. Barriers and stresses are read from a Fourier series through those energies and slopes. Real bilayers switch by moving their walls, so the barrier gives no coercive field. The FFT grids are set by hand, so that compared runs share them, and VASP warns wherever one is under its accurate size.", "definitions": "In the eclipsed stacking the facing anions lie over each other, and the hollow ones are a third and two thirds of the cell's long diagonal from it. A stacking's letters are its planes' sites from the bottom, with capitals for the anions and a space between layers. Two layers are parallel if the sites run the same way from the first plane of each to its second. The binding energy is against the layers alone on the same lattice, per area of one interface, and a spacing is between the facing planes of atoms.", "known_errors": ["Against measurements, r²SCAN+rVV10's mean absolute error, as a share of their mean, is 16% for the steps of BN's and four dichalcogenides' parallel stacks of 2 to 6 layers (chiefly Wang et al., arXiv:2108.07659, and Cao et al., arXiv:2407.20303; 14 values, mostly too low; 18% in changes between like cases, with 13 of 16 the right way; mark met); 2.8% for a BN bilayer's steps up to 1.7 GPa (arXiv:2609.30491; 5 values, mostly too high; 13% in changes between like cases, with 10 of 10 the right way; mark met); 6% for the splittings at K between the layers of WSe₂ (2 values; 36% in changes between like cases, with 1 of 1 the right way; mark met); 7% for bilayers' shear modes (10 values, mostly too low; 29% in changes between like cases, with 4 of 4 the right way; mark met); 6% for their breathing modes (7 values, mostly too low; 48% in changes between like cases, with 5 of 5 the right way; mark met); 51% for a shear wall's width in WS₂ (Weston et al., arXiv:1911.12664, who don't define it; 1 value, too high; mark missed); 0.3% for hexagonal layers' lattice constants, against their bulk crystals' (11 values, mostly too high; 2.2% in changes between like cases, with 53 of 53 the right way; mark met); 1.6% for the distances between layers' middles, against their bulk crystals' (13 values, mostly too high; 3.4% in changes between like cases, with 67 of 67 the right way; mark met). The marks are our own, and were set beforehand.", "Barriers and binding energies weren't checked against measurements. In an early sample of these bilayers, the bridge's energy differs from the RPA's by 6% (40 cases, and 30% at worst) in r²SCAN+rVV10, and by 77% (40 cases, mostly above, and 124% at worst) in HSE06-D3(BJ). Neither the RPA nor HSE06-D3(BJ) has its own spacings, on which that energy depends steeply.", "The LDA has no long-range dispersion. Its binding energies in an early sample of bilayers differ from r²SCAN+rVV10's by 34% (144 cases, mostly below, and 50% at worst).", "In an early sample, Quantum ESPRESSO differs from VASP by 7% (47 cases, mostly below, and at worst −9.9 against +1.9 mV) in the step, and 11% (56 cases, mostly below, and 18% at worst) in the bridge's energy. Each such percentage is the sum of the differences' sizes over the sum of the values'. A later case can differ by more than the sample's worst.", "A Janus layer's own step differs between the codes through Quantum ESPRESSO's potentials, which were made for PBE. In one MoSSe layer its step is 11% under VASP's with PseudoDojo's and 5% over with SG15's, while harder potentials move VASP's by under 2%.", "Band edges and gaps weren't checked against measurements. These methods' gaps, HSE06's included, are usually under a free layer's quasiparticle gap."], "doubts": ["Some of these results are doubtful; see the notes after them."], "layers_from_the_bottom": [{"layer": "CdI₂-type ZnBr₂", "structure": "octahedral (T)", "r²SCAN+rVV10": {"own_lattice_constant_A": 3.724, "strain_percent": 0.0, "size_of_its_own_step_V": 0.0}}], "symmetry": "The pair has a centre of inversion at every shift, so no stacking has a dipole, and it isn't a sliding ferroelectric.", "lattice_constant_A": {"r²SCAN+rVV10": 3.724, "rev-vdW-DF2": 3.744, "optB86b-vdW": 3.734, "LDA": 3.654}, "binding_energy_in_the_lower_hollow_meV_per_A2": {"r²SCAN+rVV10": 12.71, "LDA": 7.59}, "stackings": {"first hollow": {"sites": "AbC AbC", "spacing_A": {"r²SCAN+rVV10": 3.293, "rev-vdW-DF2": 3.248, "optB86b-vdW": 3.245, "LDA": 3.14}, "upward_force_left_on_the_upper_layer_eV_per_A_per_cell": {"HSE06-D3(BJ)": -0.041}, "shear_mode_of_rigid_layers_per_cm": {"r²SCAN+rVV10": 13.4, "rev-vdW-DF2": 13.6, "optB86b-vdW": 13.8, "LDA": 14.0}, "breathing_mode_of_rigid_layers_per_cm": {"r²SCAN+rVV10": 27.9, "rev-vdW-DF2": 28.0, "optB86b-vdW": 28.6, "LDA": 28.4}, "gap_eV": {"r²SCAN+rVV10": 3.976, "rev-vdW-DF2": 3.229, "rev-vdW-DF2 with spin–orbit coupling": 3.089, "optB86b-vdW": 3.295, "LDA": 3.283, "HSE06": 4.739}, "valence_and_conduction_edges_against_the_vacuum_above_eV": {"r²SCAN+rVV10": [-7.32, -3.345], "rev-vdW-DF2": [-7.122, -3.894], "rev-vdW-DF2 with spin–orbit coupling": [-6.968, -3.879], "optB86b-vdW": [-7.069, -3.774], "LDA": [-6.989, -3.706], "HSE06": [-7.775, -3.036]}, "their_places": {"r²SCAN+rVV10": ["0.24 of the way from Γ to M, with 50% and 50% on the layers from the bottom", "M, with 50% and 50% on the layers from the bottom"], "rev-vdW-DF2 with spin–orbit coupling": ["Γ, with 50% and 50% on the layers from the bottom", "Γ, with 50% and 50% on the layers from the bottom"], "HSE06": ["0.24 of the way from Γ to M, with 50% and 50% on the layers from the bottom", "M, with 50% and 50% on the layers from the bottom"]}}, "second hollow": {"sites": "AbC BcA", "energy_over_the_first_hollow_meV_per_cell": {"r²SCAN+rVV10": 0.79, "LDA": 2.97, "HSE06-D3(BJ)": 2.64}, "spacing_A": {"r²SCAN+rVV10": 3.304, "rev-vdW-DF2": 3.267, "optB86b-vdW": 3.265, "LDA": 3.168}, "upward_force_left_on_the_upper_layer_eV_per_A_per_cell": {"HSE06-D3(BJ)": -0.037}, "shear_mode_of_rigid_layers_per_cm": {"r²SCAN+rVV10": 13.1, "rev-vdW-DF2": 12.9, "optB86b-vdW": 13.1, "LDA": 13.0}, "breathing_mode_of_rigid_layers_per_cm": {"r²SCAN+rVV10": 28.1, "rev-vdW-DF2": 28.3, "optB86b-vdW": 28.7, "LDA": 28.2}, "gap_eV": {"r²SCAN+rVV10": 3.844, "rev-vdW-DF2": 3.17, "rev-vdW-DF2 with spin–orbit coupling": 3.031, "optB86b-vdW": 3.204, "LDA": 3.127, "HSE06": 4.611}, "valence_and_conduction_edges_against_the_vacuum_above_eV": {"r²SCAN+rVV10": [-7.322, -3.478], "rev-vdW-DF2": [-7.123, -3.953], "rev-vdW-DF2 with spin–orbit coupling": [-6.978, -3.947], "optB86b-vdW": [-7.07, -3.866], "LDA": [-6.991, -3.864], "HSE06": [-7.776, -3.165]}, "their_places": {"r²SCAN+rVV10": ["0.24 of the way from Γ to M, with 50% and 50% on the layers from the bottom", "M, with 50% and 50% on the layers from the bottom"], "rev-vdW-DF2 with spin–orbit coupling": ["Γ, with 50% and 50% on the layers from the bottom", "M, with 50% and 50% on the layers from the bottom"], "HSE06": ["0.24 of the way from Γ to M, with 50% and 50% on the layers from the bottom", "M, with 50% and 50% on the layers from the bottom"]}}, "bridge": {"sites": "midway between the hollows", "energy_over_the_first_hollow_meV_per_cell": {"r²SCAN+rVV10": 11.15, "LDA": 11.4, "HSE06-D3(BJ)": 14.01}, "spacing_A": {"r²SCAN+rVV10": 3.392, "LDA": 3.266}, "upward_force_left_on_the_upper_layer_eV_per_A_per_cell": {"HSE06-D3(BJ)": -0.037}}, "eclipsed": {"sites": "AbC CaB", "energy_over_the_first_hollow_meV_per_cell": {"r²SCAN+rVV10": 53.34, "LDA": 42.94, "HSE06-D3(BJ)": 66.75}, "spacing_A": {"r²SCAN+rVV10": 3.86, "rev-vdW-DF2": 3.808, "optB86b-vdW": 3.797, "LDA": 3.751}, "upward_force_left_on_the_upper_layer_eV_per_A_per_cell": {"HSE06-D3(BJ)": -0.041}}}, "sliding_between_the_hollows": {"methods_agree_on_the_lower_hollow": "yes", "barrier_from_the_lower_hollow_meV_per_cell": {"r²SCAN+rVV10": 11.17, "LDA": 11.47}, "barrier_from_the_lower_hollow_meV_per_A2": {"r²SCAN+rVV10": 0.93, "LDA": 0.992}, "barrier_from_the_higher_hollow_meV_per_cell": {"r²SCAN+rVV10": 10.38, "LDA": 8.5}, "largest_shear_stress_out_of_the_lower_hollow_MPa": {"r²SCAN+rVV10": 216.0, "LDA": 225.0}}, "r²SCAN+rVV10_along_the_long_diagonal": {"shift_from_the_eclipsed_stacking_A": [0.0, 1.075, 2.15, 2.688, 3.225, 3.763, 4.3, 5.375], "energy_meV_per_cell": [53.34, 32.85, 0.0, 6.13, 11.15, 6.82, 0.79, 33.19], "spacing_A": [3.86, 3.615, 3.293, 3.346, 3.392, 3.361, 3.304, 3.62]}, "r²SCAN+rVV10_structure_in_the_first_hollow": {"cell_A": [[3.225, -1.862, 0.0], [3.225, 1.862, 0.0], [0.0, 0.0, 24.0]], "fractional_positions": {"Br": "0.0000 0.0000 0.3081; 0.6667 0.6667 0.4314; 0.0000 0.0000 0.5686; 0.6667 0.6667 0.6919", "Zn": "0.3333 0.3333 0.3697; 0.3333 0.3333 0.6303"}}, "notes_on_the_results": {"doubts": ["In r²SCAN+rVV10 a smooth curve misses the calculated energies or slopes by over 5% of the barrier, so what is read from that curve is rough. r²SCAN+rVV10's curve is instead drawn through its energies alone, since its forces can ripple across the FFT grid."]}, "run_times": ["r²SCAN+rVV10 relaxation in VASP, 3 runs (3 atoms): 114 to 398 s each on 8 vCPUs (AMD EPYC).", "r²SCAN+rVV10 relaxation in VASP, 8 runs (6 atoms): 135 to 1,222 s each on 16 vCPUs (AMD EPYC, Intel Xeon).", "r²SCAN+rVV10 single point and bands in VASP, 2 runs (6 atoms): 367 to 429 s each on 16 vCPUs (AMD EPYC).", "r²SCAN+rVV10 single points in VASP, 2 runs (6 atoms): 455 to 838 s each on 16 vCPUs (AMD EPYC, Intel Xeon).", "rev-vdW-DF2 relaxation in VASP, 5 runs (3 to 6 atoms): 33 to 347 s each on 8 vCPUs (AMD EPYC, Intel Xeon).", "rev-vdW-DF2 relaxation in VASP, 5 runs (6 atoms): 146 to 399 s each on 16 vCPUs (AMD EPYC, Intel Xeon).", "rev-vdW-DF2 single point and bands in VASP, 2 runs (6 atoms): 115 to 155 s each on 16 vCPUs (AMD EPYC, Intel Xeon).", "rev-vdW-DF2 single point and bands with spin–orbit coupling in VASP, 2 runs (6 atoms): 598 to 675 s each on 32 vCPUs (AMD EPYC).", "rev-vdW-DF2 single points in VASP, 2 runs (6 atoms): 396 to 397 s each on 8 vCPUs (AMD EPYC).", "optB86b-vdW relaxation in VASP, 5 runs (3 to 6 atoms): 33 to 355 s each on 8 vCPUs (AMD EPYC, Intel Xeon).", "optB86b-vdW relaxation in VASP, 5 runs (6 atoms): 195 to 364 s each on 16 vCPUs (AMD EPYC, Intel Xeon).", "optB86b-vdW single point and bands in VASP, 2 runs (6 atoms): 100 to 149 s each on 16 vCPUs (AMD EPYC, Intel Xeon).", "optB86b-vdW single points in VASP, 2 runs (6 atoms): 423 to 615 s each on 8 vCPUs (AMD EPYC).", "LDA relaxation in VASP, 5 runs (3 to 6 atoms): 27 to 144 s each on 8 vCPUs (AMD EPYC).", "LDA relaxation in VASP, 5 runs (6 atoms): 135 to 543 s each on 16 vCPUs (AMD EPYC, Intel Xeon).", "LDA single point and bands in VASP, 2 runs (6 atoms): 74 s each on 16 vCPUs (AMD EPYC).", "LDA single points in VASP, 2 runs (6 atoms): 232 to 297 s each on 8 vCPUs (AMD EPYC, Intel Xeon).", "HSE06-D3(BJ) single point in VASP, 4 runs (6 atoms): 853 to 1,588 s each on 32 vCPUs (AMD EPYC, Intel Xeon).", "r²SCAN+rVV10 single points with spin in VASP, 2 runs (6 atoms): 620 to 655 s each on 16 vCPUs (AMD EPYC, Intel Xeon).", "r²SCAN+rVV10 single points of the layers, together and alone, in VASP, 2 runs (6 atoms): 213 s each on 16 vCPUs (AMD EPYC).", "r²SCAN+rVV10 relaxation in VASP (6 atoms): 511 s on 32 vCPUs (AMD EPYC)."]}